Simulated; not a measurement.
{"material": "amorphous Ta₃₉Si₃₇Hf₂₄ oxide", "family": "amorphous high-κ oxides", "design": {"base": "Ta", "second": "Si", "second_percent": 37, "third": "Hf", "third_percent": 24, "fourth": null, "fourth_percent": 0, "nitrogen": 0}, "nominal_atomic_percent": {"Hf": 7.51, "O": 68.7, "Si": 11.58, "Ta": 12.21}, "method": "The learned potential PET-MAD-S 1.6 cooled 6 melts of about 98 atoms (starting temperature 4200 to 4500 K) at 93 to 98 K/ps, with its pressure corrected to DFT's, to 45% of their starting temperature, and then to 300 K in a few ps. r²SCAN+rVV10 then relaxed each glass's atoms and volume at 0 K. Springs kept the hot anions from pairing. So fast a quench leaves more disorder than a real glass has, and the composition may really crystallise or unmix. VASP then calculated the cells in r²SCAN+rVV10 at one k-point, without spin. A cell counts as relaxed if no force is over 0.15 eV/Å. A learned potential proposes how the ions follow a strain or a field, and directions in which it slides are pinned. That can leave one cell's modulus a fifth too high. The moduli are Voigt's averages, an upper bound. Neighbours are counted within 1.32 times the cation's usual distance to its three nearest anions, and their means are over the cations. The mean bond length averages each kind of bond's median. The formation energy is from the elements' crystals and molecules, whose runs had their own cutoff and k-meshes, with no correction. The electrons' responses are plain r²SCAN's. The spectrum is of independent electrons on a finer mesh, with the empty bands raised by HSE06's shift. Tauc's line is fitted where α is 30,000 to 200,000 per cm, and no gap is given where it ends well below the cells' lowest transitions. The index is at 633 nm, from ε∞ in a finite field, with that spectrum's dispersion.", "check_against_measurements": {"summary": "Against measurements on dense films and bulk glasses of oxides and oxynitrides, this method's mean error, and its root-mean-square error in a change, were: density 1% low and 5% (45 cases); Young's modulus 18% low and 21% (29 cases); index 1% high and 3% (34 cases); dielectric constant κ 3% low and 37% (76 cases); Tauc gap 13% low and 23% (31 cases, and 1 with no value). Over amorphous materials of all sorts, they were 1% high and 2% for 50 bond lengths, and 1% high and 13% for 53 coordination numbers. No formation energy or thermal conductivity was compared.", "properties": {"density": {"bar": "met", "least_change_taken_as_resolved": "12%"}, "Young's modulus": {"bar": "missed, with an error in a change of 21% (23% among films), against a bar of 11% and 64% for predicting no change", "least_change_taken_as_resolved": "26%"}, "refractive index": {"bar": "missed, with an error in a change of 4.1% among films, against a bar of 3.5% and 19% for predicting no change", "least_change_taken_as_resolved": "7%"}, "dielectric constant κ": {"bar": "missed, with an error in a change of 37% (45% among films), against a bar of 15% and 90% for predicting no change", "least_change_taken_as_resolved": "57%"}, "Tauc gap": {"bar": "missed, with an error in a change of 23%, against a bar of 9% and 39% for predicting no change", "least_change_taken_as_resolved": "26%"}, "mean bond length": {"bar": "missed, with an error in a change of 2.7% among films, against a bar of 2% and 22% for predicting no change", "least_change_taken_as_resolved": "4%"}, "mean coordination number": {"bar": "missed, with an error in a change of 13% (15% among films), against a bar of 10% and 69% for predicting no change", "least_change_taken_as_resolved": "17%"}}}, "density_g_per_cm3": {"mean": 5.755, "standard_error": 0.099, "cells": 6}, "youngs_modulus_gpa": {"mean": 76.997, "standard_error": 6.006, "cells": 5}, "refractive_index": {"mean": 1.83, "standard_error": 0.022, "cells": 4}, "static_dielectric_constant": {"mean": 10.166, "standard_error": 0.895, "cells": 4}, "tauc_gap_ev": {"mean": 5.051, "standard_error": 0.026, "cells": 4}, "mean_coordination": {"mean": 5.011, "standard_error": 0.029, "cells": 6}, "mean_bond_length_angstrom": {"mean": 1.882, "standard_error": 0.004, "cells": 6}, "formation_energy_ev_per_atom": {"mean": -3.131, "standard_error": 0.003, "cells": 6}, "reuss_lower_bound_on_youngs_modulus_gpa": 68.856, "neighbours": {"Hf": {"O": {"number": 5.795, "median_distance_angstrom": 2.08}}, "O": {"Hf": {"number": 0.628, "median_distance_angstrom": 2.08}, "Si": {"number": 0.68, "median_distance_angstrom": 1.623}, "Ta": {"number": 0.975, "median_distance_angstrom": 1.936}}, "Si": {"O": {"number": 4.0, "median_distance_angstrom": 1.623}}, "Ta": {"O": {"number": 5.5, "median_distance_angstrom": 1.936}}}, "spectrum": {"note": "Near and below the gap it includes the defect states that so fast a quench leaves.", "photon_energy_ev": [4.1, 4.6, 5.1, 5.6, 6.1, 6.6, 7.1, 7.6, 8.1], "epsilon_2": [0.0, 0.001, 0.058, 0.438, 1.409, 2.483, 3.211, 3.335, 3.134]}, "notes_on_the_results": {"remarks": ["Cell 3 gave no elastic constants. They came out unstable, which this method's noise can cause.", "HSE06's highest filled and lowest empty levels at Γ, which may be a defect's, lie 4.41, 4.87, 4.75, 5.16 eV apart in the cells. It puts the six levels on each side of the gap 1.11 eV further apart, on average, than r²SCAN does.", "Tauc's line is fitted to the cells' mean r²SCAN spectrum of independent electrons, raised by that much, where α is 30,000 to 200,000 cm⁻¹. α first reaches 10,000 cm⁻¹ at 5.20 eV and 100,000 cm⁻¹ at 5.80 eV.", "The cells' own indices are 1.782, 1.838, 1.885, 1.813, and those cells' mean density is 5.753 g/cm³."]}, "run_times": ["melt and quench on the learned potential PET-MAD-S 1.6 (with VASP's single points, to correct its pressure), 6 runs (96 to 102 atoms): 4,636 to 10,394 s each on 4 vCPUs (AMD EPYC, Intel Xeon).", "r²SCAN+rVV10 relaxation in VASP, 6 runs (96 to 102 atoms): 417 to 991 s each on 16 vCPUs (AMD EPYC).", "r²SCAN response to a field in VASP, 4 runs (96 to 102 atoms): 2,061 to 3,485 s each on 16 vCPUs (AMD EPYC).", "r²SCAN+rVV10 force constants in VASP, 4 runs (96 to 102 atoms): 797 to 1,098 s each on 16 vCPUs (AMD EPYC).", "r²SCAN+rVV10 elastic constants in VASP, 5 runs (96 to 102 atoms): 786 to 1,699 s each on 16 vCPUs (AMD EPYC, Intel Xeon).", "HSE06 levels in VASP, 4 runs (96 to 102 atoms): 161 to 320 s each on 16 vCPUs (AMD EPYC, Intel Xeon).", "r²SCAN optical spectrum in VASP, 4 runs (96 to 102 atoms): 556 to 878 s each on 16 vCPUs (AMD EPYC).", "r²SCAN response to a field in VASP (again, by damped steps, as the Born charges had missed their sum rule), 2 runs (96 atoms): 3,927 to 5,297 s each on 16 vCPUs (AMD EPYC).", "r²SCAN+rVV10 elastic constants in VASP, with no result: 1,281 s on 16 vCPUs (Intel Xeon)."]}